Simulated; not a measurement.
{"formula": "C6H7N3O", "space_group": "C2/c", "property": "refractive index and optical absorption", "method": {"name": "r²SCAN+rVV10 by independent particles, moved to HSE06's gap, without excitons, local fields, phonons or spin–orbit coupling", "program": "dft", "known_error": "In our tests on three crystals of molecules or rare-gas atoms the refractive index was 6 to 9% too high, partly because their relaxed cells are denser than the measured ones."}, "notes": ["Local fields, which are strong in a molecule or a molecular ion, would lower the index most along its bonds, and can halve the birefringence, though they hardly changed a carbonate's.", "The onsets rest on HSE06's gap, which is too narrow in such crystals, and leave out excitons, which lower a real edge and so take back much of that error, or reverse it. In our two tests, that gap lay 0.3 and 0.4 eV above the measured edge of absorption.", "Coordinates of k are in the reciprocal axes of the conventional cell.", "The remaining notes are on the crystal's structure and ground state.", "In a crystal of molecules, the gap in r²SCAN+rVV10 was typically 35 to 45% narrower than by G₀W₀ in our tests."], "structure": {"cell": {"a": 18.933, "b": 3.674, "c": 17.704, "beta": 107.37}, "sites": [["C", "8f", 0.0578, 0.1358, 0.4098], ["C", "8f", 0.1167, -0.0016, 0.3766], ["C", "8f", 0.1528, 0.265, 0.7772], ["C", "8f", 0.1891, 0.0167, 0.4254], ["C", "8f", 0.2271, 0.2516, 0.8218], ["C", "8f", 0.2458, 0.1051, 0.8973], ["H", "8f", 0.0244, -0.008, 0.1914], ["H", "8f", 0.0484, 0.413, 0.0678], ["H", "8f", 0.0871, 0.0207, 0.0788], ["H", "8f", 0.1363, 0.3838, 0.7182], ["H", "8f", 0.1987, 0.1275, 0.484], ["H", "8f", 0.1968, 0.4136, 0.0668], ["H", "8f", 0.2305, 0.1466, 0.2022], ["O", "8f", 0.0743, 0.2879, 0.4754], ["N", "8f", 0.0121, 0.0829, 0.1345], ["N", "8f", 0.0712, 0.2221, 0.1101], ["N", "8f", 0.0981, 0.1386, 0.8032]], "relaxed_in": "r²SCAN+rVV10", "starting_structure": "a measured one from the Crystallography Open Database"}, "values": {"refractive_index_at_long_wavelengths": 1.79, "electronic_permittivity": 3.19, "refractive_index_at_589_nm": 1.83, "refractive_index_at_589_nm_by_polarisation": {"along b": 1.61, "at 4° from c": 1.87, "nearly perpendicular to the bc plane": 1.99}, "birefringence_at_long_wavelengths": 0.337, "birefringence_at_589_nm": 0.384, "abbe_number": 23, "onset_of_direct_absorption_at_1_per_μm_eV": 4.13, "onset_above_band_gap_eV": 0.02, "onset_of_direct_absorption_at_10_per_μm_eV": 4.3, "direct_absorption_at_589_nm_per_μm": 0, "efficiency_of_an_ideal_solar_cell_0.5_μm_thick_by_direct_absorption_percent": 0.0}, "ground_state": {"method": "r²SCAN+rVV10", "program": "dft", "energy_above_hull_meV_per_atom": 228, "magnetic_order": "none"}, "notes_on_the_results": {"notes": ["Every transition is moved up by 1.05 eV, which makes the least direct gap 4.12 eV, as in HSE06. That is also its band gap, to within 0.02 eV.", "The transition across r²SCAN+rVV10's least direct gap, at a point near k = (0, 0.5, 0), is weak: its Kane energy 2|p|²/m is 0.06 eV, as a mean over polarisations. The first transition at that point whose mean Kane energy is 1 eV or more lies 1.41 eV higher.", "The polarisations' onsets lie close together: their spread, from where one reaches 1 per μm to where all do, is 0.07 eV.", "Up to 11 eV, the mean ε₂, smoothed by 0.1 eV, has 6 peaks, of which the lowest in energy and the most prominent are 1.6 at 4.7 eV, 5.0 at 5.6 eV, 3.2 at 6.3 eV and 3.1 at 7.3 eV.", "The remaining notes are on the crystal's structure and ground state.", "Its volume ends 9% smaller than in the measured structure from which it began. The calculation leaves out thermal and zero-point expansion."]}, "run_times": {"this_property": ["HSE06 single point with band energies (68 atoms, 12 k-points, bands at 6 k-points): 54 s on 16 vCPUs (Intel Xeon).", "r²SCAN+rVV10 single point with independent-particle optics (68 atoms, 40 k-points, 20-point k-mesh for the optics, 256 bands, k·p interpolation between the k-points): 84 s on 16 vCPUs (Intel Xeon).", "r²SCAN+rVV10 single point with independent-particle optics (68 atoms, 40 k-points, 1 k-point for the optics, 92 empty bands): 36 s on 16 vCPUs (Intel Xeon).", "Together these used 46 vCPU-minutes."]}}